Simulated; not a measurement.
{"formula": "Y2Rh5Sb3", "space_group": "Cmc2_1", "property": "plasma frequency and Fermi velocity", "method": {"name": "r²SCAN", "program": "The DFT code and BoltzTraP2 26.3.1", "known_error": "In our tests on 28 metals, its plasma frequencies missed the measured ones by 13% in the median and were mostly too high, most of all in the magnets Fe and FeSn, at 1.7 and 2.6 times the measured."}, "notes": ["BoltzTraP2 interpolated the bands from 275 irreducible k-points. The sums over the Fermi surface are at 300 K, without spin–orbit coupling. The plasma frequency is Drude's, unscreened. All electrons are taken to have one mean free path λ, which isn't calculated. Correlations that make electrons heavier are left out."], "caution": "The crystal's structure or ground state is in some doubt; see the notes after the results.", "structure": {"cell": {"a": 4.338, "b": 25.248, "c": 6.994}, "sites": [["Y", "4a", 0, 0.0122, 0], ["Y", "4a", 0, 0.3211, 0.0543], ["Rh", "4a", 0, 0.1017, 0.3842], ["Rh", "4a", 0, 0.2061, 0.8925], ["Rh", "4a", 0, 0.2215, 0.3099], ["Rh", "4a", 0, 0.3781, 0.4924], ["Rh", "4a", 0, 0.4466, 0.1544], ["Sb", "4a", 0, 0.11, 0.7614], ["Sb", "4a", 0, 0.2807, 0.6105], ["Sb", "4a", 0, 0.4476, 0.7758]], "relaxed_in": "r²SCAN", "starting_structure": "a calculated one from the Alexandria database"}, "values": {"plasma_frequency_eV": 1.93, "rms_fermi_velocity_1e5_m_per_s": 2.13, "resistivity_times_mean_free_path_1e-16_ohm_m2": 29.7, "lowest_plasma_frequency_eV": 1.02, "highest_plasma_frequency_eV": 2.28, "resistivity_times_mean_free_path_along_best_axis_1e-16_ohm_m2": 21.9, "resistivity_times_mean_free_path_along_worst_axis_1e-16_ohm_m2": 96.2}, "ground_state": {"method": "r²SCAN", "program": "dft", "energy_above_hull_meV_per_atom": 82, "magnetic_order": "none"}, "notes_on_the_results": {"notes": ["The plasma frequency is 2.28 eV along a, 2.23 along c and 1.02 along b, with a root mean square of 1.93. On their own k-mesh, these sums have 0.60 states per eV and atom at the Fermi level.", "The resistivity times λ is 21.9 × 10⁻¹⁶ Ω m² along a, 22.2 along c and 96.2 along b, with a harmonic mean of 29.7.", "The remaining notes are on the crystal's structure and ground state.", "Started from a learned potential's guess instead, DFT relaxes the crystal into another form, with space group Cmc2_1 and 18.79 Å³ per atom, which is 20 meV per atom lower, and which the energy above the hull doesn't count."]}, "run_times": {"this_property": ["r²SCAN single point with band energies, 5 runs (20 atoms, 120 k-points): from 16 s (bands at 62 k-points) to 2.3 min (bands at 320 k-points) on 16 vCPUs, summing to 5.7 min.", "BoltzTraP2, band interpolation and Boltzmann transport, 3 runs (20 atoms, 9 bands): from 3 s (62 irreducible k-points) to 5 s (275 irreducible k-points) on 4 vCPUs (Intel Xeon), summing to 11 s.", "Together these used 92 vCPU-minutes."]}}